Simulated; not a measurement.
{"formula": "ScCd3", "space_group": "P6_3/mmc", "property": "phonon-limited electrical resistivity", "method": {"name": "Harmonic phonons and their coupling to the electrons by linear response in r²SCAN, without spin–orbit coupling, and then the Boltzmann equation, whose result our own script scales to the converged plasma energy", "program": "dft", "known_error": "In our tests it gave 0.35 to 1.6 times the measured resistivities of 37 compounds, and typically 0.85 times."}, "notes": ["The mesh of phonons stands for a supercell 13 Å wide. The electrons' smearing of 0.4 eV, with which the phonons were calculated, can hide a weak charge-density wave. For the sums over the Fermi surface, the phonons and their coupling were interpolated onto a much denser mesh.", "The resistivity that is given without an axis is the inverse of the conductivity's mean over directions, the mean free path is a mean too, and the plasma energy a root mean square.", "In our tests on 20 superconductors, λ in r²SCAN was typically 1.5 times the value inferred from experiment."], "caution": "Some of these results are doubtful; see the notes after them.", "values": {"resistivity_300K_microohm_cm": 19, "resistivity_by_axis_300K_microohm_cm": {"a": 19, "c": 19}, "resistivity_rise_300K_percent_per_K": 0.35, "resistivity_77K_microohm_cm": 3.6, "resistivity_of_8nm_wire_along_best_of_three_axes_300K_microohm_cm": 34, "current_weighted_mean_free_path_300K_nm": 8.3, "drude_lifetime_300K_fs": 13, "electronic_thermal_conductivity_by_wiedemann_franz_300K_W_per_m_K": 39, "plasma_energy_eV": 4.5, "plasma_energy_by_axis_eV": {"a": 4.4, "c": 4.5}, "root_mean_square_fermi_speed_1e6_m_per_s": 0.55, "states_of_both_spins_at_fermi_level_per_eV_per_atom": 0.54, "electron_phonon_coupling_lambda": 0.3, "transport_electron_phonon_coupling": 0.32, "phonon_energy_below_which_half_of_the_transport_coupling_lies_meV": 11, "phonon_energy_below_which_half_of_the_resistivity_at_77K_lies_meV": 10}, "structure": {"cell": {"a": 6.337, "c": 4.852}, "sites": [["Sc", "2c", "1/3", "2/3", 0.25], ["Cd", "6h", 0.8337, 0.6674, 0.25]], "relaxed_in": "r²SCAN", "starting_structure": "a measured one from the Crystallography Open Database"}, "ground_state": {"method": "r²SCAN", "program": "dft", "energy_above_hull_meV_per_atom": 0, "magnetic_order": "none"}, "notes_on_the_results": {"notes": ["In μΩ cm, the resistivity is 1207 times the transport coupling, λ_tr, over the square of the plasma energy in eV, times 0.97 for how fully 300 K excites the phonons, and times 1.00 for the rest: the current favours the states that scatter least, and the bands change within kT of the Fermi level. The rise with temperature and the value at 77 K are by Ziman's formula, which at 77 K lay 10 to 80% above the full Boltzmann equation in our tests.", "The wire is a square one along c, the best of three directions at right angles, whose walls scatter every electron diffusely. Wires in other directions may differ: in our two tests on cubic metals, they gave up to 7% more in NiAl, and about twice as much in ReO₃.", "The mean free path isn't scaled to the converged plasma energy, and its convergence with the mesh for the Fermi surface wasn't checked. With an eighth of the points on the mesh for the Fermi surface, the resistivity comes out within 1%, and the wire's differs by under 1%. The full mesh's density of states is within 3% of the converged one. The phonons' own mesh wasn't refined. At q = (0, 0, 0.5) and q = (0.5, 0, 0.5) in the reciprocal axes of the cell that is given, where a distortion would double the primitive cell, the phonons are merely interpolated, so an instability there could be missed."]}, "run_times": {"this_property": ["r²SCAN single point, 2 runs (8 atoms): 7 s (80 k-points) and 19 s (640 k-points) on 4 vCPUs (Intel Xeon).", "r²SCAN relaxation (8 atoms, 288 k-points, 4 steps): 21 s on 4 vCPUs (Intel Xeon).", "r²SCAN DFPT electron–phonon coupling with its ground state, Boltzmann resistivity and Eliashberg equations (8 atoms, 324 k-points, 12-point q-mesh, 6,144-point fine k- and q-mesh): 9.6 min on 60 vCPUs (Intel Xeon).", "Together these used 9.6 vCPU-hours."]}}